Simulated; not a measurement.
{"formula": "C17H16HgO2S2", "space_group": "P2_1", "property": "orbital make-up of the electronic states", "method": {"name": "r²SCAN+rVV10, with Löwdin's projections of the states", "program": "our DFT code", "known_error": "In our tests on 61 crystals, our DFT code and VASP agreed within 0.05 eV on a centre and 1 point on a share nine times in ten, but another choice of orbitals often changes a share by 10 to 60% of itself, and typically moves a centre by 0.1 eV, or by 0.3 for an early metal's d and 0.7 for a metal's p."}, "notes": ["Our DFT code projects the states on free atoms' orbitals, made orthogonal by Löwdin's method, and our own script averages over energy, so counts and shares are approximate.", "A shell's centre is the mean energy of the middle 80% of its filled states, over all its element's atoms, and its marks are the means around their 10% and 90% points. Its count includes its share of the bonds, so a formally empty shell has one too.", "What a shell has below the lowest energy that is counted, as in the 2s bands of N, O and F, is left out, so its count can be short.", "Energies are from the valence-band top, and states are counted down to −12 eV, or −17 for Hg 5d. A shell may have gaps between its marks, so its centre is a mean and needn't be a level. Weight in a distant band can pull a mark far out, and the centre too.", "The shares of the highest filled and the lowest empty state are means over any states that are degenerate with them. Those within 0.3 eV can differ, since a flatter band nearby can outweigh that state.", "The rest of the states lies in shells that aren't named, such as most elements' outer s, or in no orbital, as between the atoms. Most metals' empty p shells aren't projected on, so their neighbours' counts and shares take in part of that weight.", "These states are calculated without spin–orbit coupling, which would split Hg 5d.", "The remaining notes are on the crystal's structure and ground state.", "In a crystal of molecules, the gap in r²SCAN+rVV10 was typically 35 to 45% narrower than by G₀W₀ in our tests."], "values": {"filled_shells": {"Hg 5d": {"electrons_per_atom": 9.8, "centre_eV": -5.76, "lower_mark_eV": -7.0, "upper_mark_eV": -4.5}, "H 1s": {"electrons_per_atom": 0.7, "centre_eV": -5.78, "lower_mark_eV": -9.5, "upper_mark_eV": -3.1}, "C 2p": {"electrons_per_atom": 2.8, "centre_eV": -4.9, "lower_mark_eV": -9.2, "upper_mark_eV": -1.1}, "O 2p": {"electrons_per_atom": 4.4, "centre_eV": -4.06, "lower_mark_eV": -7.9, "upper_mark_eV": -0.5}, "S 3p": {"electrons_per_atom": 4.1, "centre_eV": -2.68, "lower_mark_eV": -6.6, "upper_mark_eV": -0.3}}, "shares_within_0.3_eV_of_the_valence_band_top_percent": {"C 2p": 41, "S 3p": 37, "O 2p": 15, "Hg 5d": 2, "H 1s": 1, "the rest": 3}, "shares_within_0.3_eV_of_the_conduction_band_bottom_percent": {"C 2p": 63, "O 2p": 15, "S 3p": 12, "H 1s": 1, "the rest": 8}, "shares_of_the_highest_filled_state_percent": {"C 2p": 40, "S 3p": 38, "O 2p": 14, "Hg 5d": 3, "H 1s": 1, "the rest": 4}, "shares_of_the_lowest_empty_state_percent": {"C 2p": 65, "O 2p": 15, "S 3p": 10, "H 1s": 1, "the rest": 9}}, "structure": {"cell": {"a": 11.492, "b": 5.239, "c": 12.836, "beta": 93.74}, "sites": [["Hg", "2a", 0.0108, 0.0083, 0.1292], ["H", "2a", -0.0139, 0.1784, 0.6742], ["H", "2a", 0.0778, 0.1835, 0.5061], ["H", "2a", 0.1271, 0.2823, 0.2975], ["H", "2a", 0.1749, 0.8568, 0.7687], ["H", "2a", 0.2222, 0.5195, 0.4698], ["H", "2a", 0.2118, 0.9251, 0.4037], ["H", "2a", 0.2629, 0.4275, 0.9353], ["H", "2a", 0.2687, 0.8578, 0.6009], ["H", "2a", 0.275, 0.2544, 0.817], ["H", "2a", 0.3894, 0.7308, 0.1212], ["H", "2a", 0.3966, 0.4309, 0.8736], ["H", "2a", 0.403, 0.3569, 0.5609], ["H", "2a", 0.4597, 0.4112, 0.1738], ["H", "2a", 0.4463, 0.0303, 0.552], ["H", "2a", 0.435, 0.1732, 0.6765], ["H", "2a", 0.4543, 0.5783, 0.7156], ["C", "2a", 0.0477, 0.3285, 0.6585], ["C", "2a", 0.0745, 0.5168, 0.7334], ["C", "2a", 0.1002, 0.3302, 0.5636], ["C", "2a", 0.1544, 0.7072, 0.7119], ["C", "2a", 0.1804, 0.5196, 0.5431], ["C", "2a", 0.2073, 0.7079, 0.6173], ["C", "2a", 0.2181, 0.2323, 0.2934], ["C", "2a", 0.2256, 0.5652, 0.1569], ["C", "2a", 0.2617, 0.9138, 0.0262], ["C", "2a", 0.2651, 0.0346, 0.3533], ["C", "2a", 0.2856, 0.3719, 0.2261], ["C", "2a", 0.2962, 0.7401, 0.1024], ["C", "2a", 0.3209, 0.315, 0.8897], ["C", "2a", 0.383, 0.9723, 0.3486], ["C", "2a", 0.4039, 0.312, 0.2252], ["C", "2a", 0.4534, 0.1172, 0.2865], ["C", "2a", 0.4581, 0.206, 0.5963], ["O", "2a", 0.1166, 0.5628, 0.1485], ["O", "2a", 0.4215, 0.77, 0.4066], ["S", "2a", 0.1232, 0.9984, 0.9773], ["S", "2a", 0.3795, 0.0498, 0.9651]], "relaxed_in": "r²SCAN+rVV10", "starting_structure": "a measured one from the Crystallography Open Database"}, "ground_state": {"method": "r²SCAN+rVV10", "program": "our DFT code", "energy_above_hull_meV_per_atom": 212, "magnetic_order": "none"}, "notes_on_the_results": {"notes": ["The remaining notes are on the crystal's structure and ground state.", "Its volume ends 8% smaller than in the measured structure from which it began. The calculation leaves out thermal and zero-point expansion."]}, "run_times": {"this_property": ["Our DFT code, r²SCAN+rVV10 single point with density of states (76 atoms, 45 k-points, 275-point k-mesh for the density of states): 6.2 min on 16 vCPUs (Intel Xeon)."]}}